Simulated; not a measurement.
{"formula": "Bi3InO6", "space_group": "R-3", "property": "quasiparticle band gap", "method": {"name": "G₀W₀ from r²SCAN, without phonons or spin–orbit coupling, but for the values that name the coupling", "program": "dft", "known_error": "In our tests on nine simple compounds of Tl, Pb or Bi, G₀W₀ from r²SCAN was 0.3 eV too wide on average with spin–orbit coupling."}, "notes": ["For the gap with spin–orbit coupling, each band edge is moved as the coupling moves it in r²SCAN.", "Excitons absorb light below this gap: by some tens of meV in a covalent semiconductor, by up to several tenths of an eV in an oxide, and by 1 to 4 eV where molecular ions or separate groups, such as NO₂⁻ or VO₄³⁻, hold them.", "The DFT code gives the quasiparticle levels, and our own scripts extrapolate them in plane waves and k-points and interpolate them onto a denser mesh of k-points.", "Coordinates of k are in the reciprocal axes of the conventional cell."], "structure": {"cell": {"a": 10.327, "c": 10.749}, "sites": [["Bi", "18f", 0.05, 0.2571, 0.2031], ["In", "3a", 0, 0, 0], ["In", "3b", 0, 0, 0.5], ["O", "18f", 0.0202, 0.1725, 0.8715], ["O", "18f", 0.0562, 0.2017, 0.3936]], "relaxed_in": "r²SCAN", "starting_structure": "a calculated one from the Alexandria database"}, "values": {"band_gap_eV": 3.66, "gap_type": "indirect, but nearly direct", "valence_top_at": "near k = (0.05, 0.55, 0.21)", "conduction_bottom_at": "near k = (0, 0, 1.2)", "least_direct_gap_eV": 3.73, "least_direct_gap_at": "zone-boundary point k = (0, 1, 0.5)", "numerical_error_eV": 0.09, "quasiparticle_weight_at_valence_top": 0.76, "quasiparticle_weight_at_conduction_bottom": 0.81, "gap_between_the_same_states_in_r²SCAN_eV": 2.73, "gap_between_the_same_states_with_bare_exchange_eV": 9.6, "band_gap_with_spin_orbit_eV": 3.43, "conduction_bottom_with_spin_orbit_at": "zone-boundary point k = (0, 1, 0.5)", "least_direct_gap_with_spin_orbit_eV": 3.45}, "ground_state": {"method": "r²SCAN", "program": "dft", "energy_above_hull_meV_per_atom": 59, "band_gap_eV": 2.72, "band_gap_with_spin_orbit_eV": 2.49, "magnetic_order": "none"}, "notes_on_the_results": {"notes": ["At their nearest, the two edges' k-points lie 0.30 Å⁻¹ apart.", "On 16 k-points, with the screening and the empty bands cut off at 100 eV, G₀W₀'s gap is an unconverged 3.22 eV. Extrapolating the mesh, from 8 and 16 points, changes that by 0.00 eV. Extrapolating the basis, by runs with harder PAW files and cutoffs of up to 260 eV on a coarser mesh, and by a remainder that is fitted to higher cutoffs in small cells, changes it by +0.44 eV. An edge lies between the mesh's points, where the correction is interpolated. The numerical error is about ±0.09 eV, mostly from the basis."]}, "run_times": {"this_property": ["G₀W₀@r²SCAN quasiparticle energies with their ground state, 4 runs (20 atoms): from 24 s (2 k-points, 845 bands, 100 eV screening cutoff) to 2.4 min (2 k-points, 1,719 bands, 165 eV screening cutoff) on 4 vCPUs (Intel Xeon), summing to 4.8 min.", "G₀W₀@r²SCAN quasiparticle energies with their ground state, 2 runs (20 atoms): 15 s (16 k-points, 845 bands, 100 eV screening cutoff) and 46 s (2 k-points, 3,277 bands, 260 eV screening cutoff) on 16 vCPUs (AMD EPYC).", "r²SCAN single point with band energies, 2 runs (20 atoms, 54 k-points): 16 s (bands at 2 k-points) and 17 s (bands at 3 k-points) on 4 vCPUs (Intel Xeon).", "r²SCAN+SOC single point with band energies (20 atoms, 54 k-points, with a search for the band edges over many further k-points): 15 s on 16 vCPUs (AMD EPYC).", "Together these used 42 vCPU-minutes."]}}